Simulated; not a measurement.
{"formula": "CIF3", "space_group": "Cmce", "property": "effective masses", "method": {"name": "r²SCAN+rVV10 without spin–orbit coupling or phonons, as the bare bands' conductivity masses, averaged over each edge's carriers at 300 K", "program": "The DFT code and BoltzTraP2 26.3.1", "known_error": "We have no test on crystals of molecules or on bands as narrow as its electrons', whose masses depend strongly on the functional, and whose real carriers often hop as small polarons."}, "notes": ["A carrier's mass is the harmonic mean over directions.", "The distance to the next band is the least at one k-point, among the states within 0.1 eV of the edge.", "Spin–orbit coupling on its heavy atoms can change the masses markedly.", "Values are capped at 50 mₑ. A heavier mass is only rough, and the interpolation's noise can make it far too light.", "Coordinates of k are in the reciprocal axes of the conventional cell.", "The remaining notes are on the crystal's structure and ground state.", "In a crystal of molecules, the gap in r²SCAN+rVV10 was typically 35 to 45% narrower than by G₀W₀ in our tests.", "With spin–orbit coupling a gap in r²SCAN+rVV10 is usually too narrow, so it needn't be nearer the real one than the gap without."], "caution": "Some of these results are doubtful; see the notes after them.", "values": {"electron_mass_mₑ": 7.3, "electron_masses_by_direction_mₑ": {"along a": 4.9, "along b": 5.9, "along c": 28}, "electron_density_of_states_mass_mₑ": 7.5, "effective_density_of_conduction_states_at_300_K_per_cm3": 5.2e+20, "conduction_bottom_at": "zone-boundary point k = (1, 0, 0)", "distance_to_the_next_conduction_band_eV": 0.0, "hole_mass_mₑ": 2.1, "hole_masses_by_direction_mₑ": {"along a": 0.89, "along b": 3.2, "along c": "over 50"}, "hole_density_of_states_mass_mₑ": 3.4, "effective_density_of_valence_states_at_300_K_per_cm3": 1.6e+20, "valence_top_at": "Γ", "distance_to_the_next_valence_band_eV": 0.0}, "structure": {"cell": {"a": 6.971, "b": 5.737, "c": 19.572}, "sites": [["C", "8f", 0, 0.1317, 0.0948], ["I", "8f", 0, 0.1477, 0.6848], ["F", "8f", 0, 0.0922, 0.8876], ["F", "16g", 0.1547, 0.1737, 0.0571]], "relaxed_in": "r²SCAN+rVV10", "starting_structure": "a calculated one from the Materials Project"}, "ground_state": {"method": "r²SCAN+rVV10", "program": "dft", "energy_above_hull_meV_per_atom": 191, "magnetic_order": "none"}, "notes_on_the_results": {"notes": ["Holes, whose edge lies at Γ: 0.89 mₑ along a, 3.23 along b and 750 along c, with a harmonic mean of 2.09. Their density-of-states mass, with all bands and valleys, is 3.42 mₑ. Two bands meet at the edge, to within 5 meV.", "With spin–orbit coupling the valence top is at a point near k = (0.06, 0, 0.5), so the holes' masses may differ from these."]}, "run_times": {"this_property": ["r²SCAN+rVV10 single point with band energies, 5 runs (20 atoms, 24 k-points): from 9 s (bands at 37 k-points) to 47 s (bands at 320 k-points) on 16 vCPUs, summing to 1.8 min.", "BoltzTraP2, band interpolation and Boltzmann transport (20 atoms, 10 bands, 222 irreducible k-points): 5 s on 4 vCPUs (Intel Xeon).", "Together these used 29 vCPU-minutes."]}}